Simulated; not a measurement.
{"formula": "SrNiSb", "space_group": "P-6m2", "property": "plasma frequency and Fermi velocity", "method": {"name": "r²SCAN+rVV10", "program": "The DFT code and BoltzTraP2 26.3.1", "known_error": "In our tests on 28 metals, its plasma frequencies missed the measured ones by 13% in the median and were mostly too high, most of all in the magnets Fe and FeSn, at 1.7 and 2.6 times the measured."}, "notes": ["BoltzTraP2 interpolated the bands from 528 irreducible k-points. The sums over the Fermi surface are at 300 K, without spin–orbit coupling. The plasma frequency is Drude's, unscreened. All electrons are taken to have one mean free path λ, which isn't calculated. Correlations that make electrons heavier are left out."], "values": {"plasma_frequency_eV": 4.16, "rms_fermi_velocity_1e5_m_per_s": 4.94, "resistivity_times_mean_free_path_1e-16_ohm_m2": 15.6, "lowest_plasma_frequency_eV": 1.9, "highest_plasma_frequency_eV": 4.91, "resistivity_times_mean_free_path_along_best_axis_1e-16_ohm_m2": 12.0, "resistivity_times_mean_free_path_along_worst_axis_1e-16_ohm_m2": 39.3}, "structure": {"cell": {"a": 4.314, "c": 4.642}, "sites": [["Sr", "1a", 0, 0, 0], ["Ni", "1d", "1/3", "2/3", 0.5], ["Sb", "1f", "2/3", "1/3", 0.5]], "relaxed_in": "r²SCAN+rVV10", "starting_structure": "a calculated one from the Alexandria database"}, "ground_state": {"method": "r²SCAN+rVV10", "program": "dft", "energy_above_hull_meV_per_atom": 73, "magnetic_order": "none"}, "notes_on_the_results": {"notes": ["The plasma frequency is 4.91 eV in the ab plane and 1.90 along c, with a root mean square of 4.16. On their own k-mesh, these sums have 0.68 states per eV and atom at the Fermi level.", "The resistivity times λ is 12.0 × 10⁻¹⁶ Ω m² in the ab plane and 39.3 along c, with a harmonic mean of 15.6."]}, "run_times": {"this_property": ["r²SCAN+rVV10 single point with band energies, 5 runs (3 atoms, 9×9×9 k-mesh): from 13 s (bands at 528 k-points) to 22 s (bands at 320 k-points) on 4 vCPUs (Intel Xeon), summing to 90 s.", "BoltzTraP2, band interpolation and Boltzmann transport, 3 runs (3 atoms, 3 bands): from 6 s (96 irreducible k-points) to 8 s (528 irreducible k-points) on 4 vCPUs (Intel Xeon), summing to 20 s.", "Together these used 7.3 vCPU-minutes."]}}